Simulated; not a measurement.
{"formula": "NiPtO3", "space_group": "R-3", "property": "dielectric response", "method": {"name": "r²SCAN+U (U = 2.4 eV on Ni) finite displacements for the vibrations and the Born charges, by forces and Berry phases, and HSE06 perturbation theory for the electronic permittivity, at 0 K, in its magnetic order", "program": "dft", "known_error": "In our tests of this method on magnetic insulators in which HSE06 gave a value, most of them with a U, the electronic permittivity was typically 5% from the measured one (12 crystals, whose mean errors reached 10%), and the static one typically 7% (15, many measured at room temperature, whose mean errors reached 21%)."}, "notes": ["Perturbation theory here doesn't take r²SCAN with spin, so the electronic permittivity is HSE06's, on the same structure.", "The indices and the reflectance, at normal incidence, hold well below the gap and above the vibrations, and the polarisability is by Clausius and Mossotti's relation. A single permittivity is a mean over directions, and the single index and the reflectance follow from the mean electronic permittivity. The principal indices are listed lowest first, and the birefringence is their spread.", "Tensors have x along a and y in the plane of a and b, and a Born tensor is that of the atom at its site's listed position, with a row for each direction of the field.", "The listed frequencies are harmonic, at Γ and transverse, with each degenerate set given once. Stability away from Γ wasn't calculated.", "The values leave out spin–orbit coupling.", "The remaining notes are on the crystal's structure and ground state.", "In our tests on oxides of divalent Mn or Ni, the gap in r²SCAN with a U was mostly too narrow, by up to 1.8 eV.", "r²SCAN+U can choose the wrong magnetic order, or give one to a crystal that really has none."], "structure": {"cell": {"a": 5.165, "c": 13.751}, "sites": [["Ni", "6c", 0, 0, 0.1417], ["Pt", "6c", 0, 0, 0.3429], ["O", "18f", 0.0069, 0.3079, 0.2513]], "relaxed_in": "r²SCAN+U (U = 2.4 eV on Ni)", "starting_structure": "a calculated one from the Open Quantum Materials Database"}, "values": {"static_permittivity": 9.41, "electronic_permittivity": 6.22, "ionic_permittivity": 3.18, "refractive_index": 2.49, "principal_refractive_indices": [2.394, 2.543, 2.543], "birefringence": 0.149, "reflectance_below_the_gap": 0.183, "electronic_polarisability_Å3_per_formula_unit": 8.03, "static_permittivity_tensor": [[9.34, 0, 0], [0, 9.34, 0], [0, 0, 9.55]], "electronic_permittivity_tensor": [[6.47, 0, 0], [0, 6.47, 0], [0, 0, 5.73]], "born_charges_e": [{"site": "Ni", "mean": 2.24, "tensor": [[1.99, 0.35, 0], [-0.35, 1.99, 0], [0, 0, 2.75]]}, {"site": "Pt", "mean": 2.83, "tensor": [[3.25, -0.12, 0], [0.12, 3.25, 0], [0, 0, 1.99]]}, {"site": "O", "mean": -1.69, "tensor": [[-1.28, 0.03, -0.81], [0.18, -2.22, -0.19], [-0.65, -0.39, -1.58]]}], "infrared_active_frequencies_cm-1": [204, 251, 380, 380, 552, 570, 602, 615], "permittivity_that_each_adds": [0.36, 0.67, 0.02, 0.17, 0.54, 1.17, 0.04, 0.21], "other_optical_frequencies_cm-1": [168, 218, 227, 250, 358, 421, 538, 572, 597, 656], "highest_polar_longitudinal_frequency_cm-1": 670}, "ground_state": {"method": "r²SCAN+U", "program": "dft", "energy_above_hull_meV_per_atom": 10, "magnetic_order": "antiferromagnetic"}, "notes_on_the_results": {"notes": ["Of the 3.18 that the ions add to the mean permittivity, 1.17 comes from the vibration at 570 cm⁻¹ (kinetic energy 87% O and 10% Pt), 0.67 from that at 251 cm⁻¹ (80% Ni and 16% Pt) and 0.54 from that at 552 cm⁻¹ (89% O and 11% Pt). The lowest vibration that adds 0.1 or more is at 204 cm⁻¹ (74% Ni and 23% Pt), and adds 0.36. The polar vibrations' mean frequency, weighted by what each adds and taken over inverse squares, is 345 cm⁻¹.", "The lowest optical vibration's kinetic energy is 61% Pt and 35% Ni, and the highest one's 100% O.", "The structure's symmetry forbids piezoelectricity.", "For comparison, the crystal was relaxed again and calculated wholly in PBEsol, with a U of 6.2 eV on Ni. Its volume there is 0.4% smaller. Its gap on the k-mesh is then 2.00 eV. That gives a mean electronic permittivity of 7.55 and a static one of 10.7, with the lowest vibration at 164 cm⁻¹. That relaxation, and any run in PBEsol with phonons or Berry phases, count in this record's times, but not in its values."]}, "run_times": {"this_property": ["r²SCAN+U finite-difference Γ-point phonons with their ground state (20 atoms, 81 k-points, spin-polarised): 4.9 min on 16 vCPUs (Intel Xeon).", "r²SCAN+U single point with Berry-phase polarisation, 11 runs (20 atoms, 6×6×6 k-mesh, spin-polarised): 23 s to 2.8 min each on 16 vCPUs (Intel Xeon), summing to 23 min.", "HSE06 single point (20 atoms, 25 k-points, spin-polarised): 39 s on 16 vCPUs (Intel Xeon).", "HSE06 DFPT permittivity and Born charges with their ground state (20 atoms, 25 k-points, further k-points of its own for the field's response, spin-polarised): 4.3 min on 32 vCPUs (Intel Xeon).", "PBEsol+U single point (20 atoms, 49 k-points, spin-polarised): 10 s on 4 vCPUs (AMD EPYC).", "PBEsol+U single point (20 atoms, 196 k-points, spin-polarised): 9 s on 16 vCPUs (AMD EPYC).", "PBEsol+U relaxation (20 atoms, 49 k-points, spin-polarised, 5 steps): 6 s on 16 vCPUs (AMD EPYC).", "PBEsol+U single point with band energies, 3 runs (20 atoms, 196 k-points, spin-polarised): from 11 s (bands at 31 k-points) to 12 s (bands at 45 k-points) on 16 vCPUs (AMD EPYC), summing to 35 s.", "PBEsol+U DFPT Γ-point phonons, permittivity and Born charges with their ground state (20 atoms, 81 k-points, further k-points of its own for the field's response, spin-polarised): 2.0 min on 16 vCPUs (Intel Xeon).", "Together these used 11 vCPU-hours."]}}